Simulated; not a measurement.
{"film": "amorphous In–Ga–Zn oxide (In:Ga:Zn = 2:1:1)", "defect": "one added H", "series": "Added H atoms in amorphous In–Ga–Zn oxide (In:Ga:Zn = 2:1:1), from site to site", "method": "Plane-wave PAW DFT in our DFT code, at the one k-point (¼, ¼, ¼) and at the film's own fixed lattice. r²SCAN found the structures, with the middle of a smooth cutoff at 330 eV in the searches and then at 540 eV. HSE06, DD-PBE0 and HISS are single points at those structures, at 510 eV. DD-PBE0 has 1/ε∞ = 0.267 of exact exchange, by the film's calculated ε∞, and HISS is a double range-separated hybrid. An even number of electrons was relaxed without spin, and then tested for a lower magnetic state in r²SCAN, but in the hybrids only at saddles with a narrow gap. \"HSE06, relaxed\" is no single point, but has each structure converged again in HSE06. At each charge DFT relaxed starting structures about the site, and for a full shell that stayed there a learned potential proposed more. The lowest form at the site was taken, which needn't be the lowest in the cell. Where hops were searched, it then settled, step by step, into any lower minimum that it reaches with its electrons kept, either over less than 0.2 eV or, if that minimum is no hop away, by a way no higher than its lowest hop. Values are for the settled form unless they say otherwise. H was searched throughout one sphere, of radius 3.5 Å about an O, so its forms lie at different places. At +1 it's a hydroxyl. At −1 it was searched as H⁻ on metal, and separately as a hydroxyl beside two electrons that metals trap within 4.2 Å of the H, and a level takes the lower of those in each method unless it says otherwise. That second search mostly began by drawing two metals together as the O between them made way. It had no learned potential, hops or settling, so how fast its form arises is unknown, and charge 0 wasn't started from it. A formation energy has the Fermi level at the conduction edge, counts O from ½O₂ and H from ½H₂ at rest, and has Kumagai and Oba's correction for a charge's images. A level (q/q′) is the Fermi level at which those charges tie. Levels are counted from the same method's conduction edge in the perfect cell, with its atoms at rest, so a negative one is in the gap and a positive one in the band. That edge is at Γ, from a 2×2×2 mesh. Electrons that spread over more than a quarter of the atoms are the band's, and give no value. Atoms' shares and charges, lengths and harmonic wavenumbers are r²SCAN's. A free energy adds the ideal gas and three modes for each atom that comes or goes, and no other change in the film's vibrations or edges. To see whether the glass itself had relaxed, each full shell's form was undone, with any missing O put back in the best of up to 25 holes. A form one hop away wasn't, and may include such a gain. It's the end of one of the lowest few hops, and others may end lower. In, Ga and Zn count as bonded to O within 2.65, 2.35 and 2.5 Å, and to H within 2.45, 2.2 and 2.25. A bond to O is broken or made if it passes that by 0.15 Å on both sides. Coordinates are in Å from the O, the vacant site, the H or the middle of two H.", "film's_making": "The film is modelled by 8 cubic, periodic and stoichiometric cells of 171 atoms, with no surface and no hydrogen of their own. A learned potential cooled each from a melt, at 10 K/ps from 1,900 to 700 K, at no pressure. r²SCAN relaxed the cells to zero pressure, though a cube keeps a shear stress of about 1 GPa, and aged them: it put a vacancy (neutral, and +2) or a proton at each O, or a hydride beside each metal atom, relaxed, undid that and relaxed again, and kept any form that was over 0.04 eV lower with no O–O or metal–metal bond. A wider search can still find lower ones. A sputtered or ALD film isn't made so, and its structure may differ.", "known_errors": "At 34 sites r²SCAN's search was repeated with twice the effort and another seed. Of their 60 forms, 49 kept their energy within 0.05 eV. Seven came out lower, by up to 0.4 eV (about 30% of r²SCAN's gap), and four higher, by up to 0.75. Forms in five compositions were relaxed again in cells eight times as large, in r²SCAN at the lower cutoff and with no new search. Some bare vacancies then gave their electrons to the band, and fell by 0.4 to 1.5 eV (30% of r²SCAN's gap or more), so the small cell can hold forms that a film wouldn't. They were all three neutral ones whose filled level lay within 0.3 eV of the conduction edge, three of 13 from there to 0.7, and seven of nine at +1 within 0.6, but none of 13 deeper forms. With electrons kept at the defect, 39 levels moved by 0.05 eV (root mean square; 4% of that gap), and 81 formation energies by 0.06, but 20 others, in which more than five atoms move over 0.5 Å, by 0.18 (15%). At the same structures, 16 r²SCAN levels differed in VASP by 0.04 eV, and 40 formation energies by 0.07 (root mean squares; 3 and 5% of the gap). From each method's conduction edge, 29 levels lay on average 0.57 eV higher in r²SCAN than in the RPA with G₀W₀'s edge, and 0.40 higher in HSE06 (19 and 14% of G₀W₀'s gap). DD-PBE0's and HISS's differed from the RPA's by 2 and 5% of it (root mean squares), though their gaps are 17% wider. Those tests were made before the hydroxyl was searched at −1. With about twice the starts its energy stayed within 0.05 eV at 17 of 24 sites, fell at six, by up to 0.3 eV (about 25% of r²SCAN's gap), and rose at one, by 0.4. A site then also starts from the whole cell's other minima, which lowered about one in eight, by a median of 0.3 eV and up to 1.2. Others may be missed by as much. In cells eight times as large, 20 forms with two electrons trapped beside one H were relaxed again too. Five of the nine whose filled level lay over r²SCAN's conduction edge or within 0.3 eV of it gave them to the band, but none of 11 deeper ones. With their electrons kept, their levels moved by 0.05 eV (root mean square; 3% of r²SCAN's gap). With the hydroxyl, 13 r²SCAN levels differed in VASP by 0.02 eV (2% of the gap), and 11 lay on average 0.57 eV over the RPA's, HSE06's 0.36 over, DD-PBE0's 0.04 under and HISS's 0.06 over (19, 12, 1 and 2% of G₀W₀'s gap). The correction for images puts its whole charge at the H, which by a model of two point charges lowers its level by about 0.02 eV.", "lab_check": "We found no measured thermodynamic level or formation energy of this defect in an amorphous film, so those and their trends with composition are unchecked. r²SCAN and HSE06 make H a shallow donor in crystalline ZnO, In₂O₃ and β-Ga₂O₃, as H or muonium is observed to be, while DD-PBE0 and HISS put its (+1/−1) level 0.3 eV under β-Ga₂O₃'s conduction edge. In dense amorphous InGaZnO₄ each method makes the lowest H⁺ stabler than the lowest H⁻ up to the conduction edge, in all eight cells, and in HSE06 no neutral atom was stable at any of 58 sites, as measured carriers and muons imply. A hydroxyl beside two trapped electrons, which was searched after that check, is stabler than the cell's lowest H⁺ at the edge in one of them in DD-PBE0 and HISS, and in none in r²SCAN or HSE06. With no bar set, H⁻'s filled level there (at the 50 or so sites where it stood out from the valence band) was on average 27% shallower in HSE06 than a measured state that grows with H but may be OH's, and 3 to 6% deeper in HISS and DD-PBE0. Five of hydrogen's harmonic wavenumbers in crystalline ZnO and In₂O₃ were 5.3% from measured ones in r²SCAN (root mean square, with the stretches' anharmonicity taken out), which just misses our bar of 5%. HSE06's gap of amorphous InGaZnO₄ is 21% under measured ones, and DD-PBE0's and HISS's are 8 to 9% over.", "cell": {"atoms": "In36 Ga18 Zn18 O99", "side_Å": 13.11, "film's_density_g/cm³": 6.1}, "site": "cell 7, site 90, an O that was chosen at random, apart from its cell's others", "cell's_gap_eV": {"r²SCAN": 1.35, "HSE06": 2.47, "DD-PBE0": 3.33, "HISS": 3.39, "HSE06, relaxed": 2.51}, "calculated_static_permittivity_in_the_correction": 13.8, "charges": [{"charge": "+1", "starting_structures": "56, of which 9 went to another place or bonding", "hydrogen_is": "a hydroxyl", "hydrogen": [{"nearest_O_Å": 0.975, "next_O_Å": 2.08, "between_those_O_Å": 3.0, "nearest_O's_metals": "In at 2.10 Å (4 O), In at 2.15 Å (5 O)", "Bader_charge_e": 0.6}], "from_the_chosen_site_Å": 3.21, "film's_change": {"furthest_move": "O by 1.33 Å", "move_over_0.5_Å": "1 O", "bonds_broken": "1 In–O and 1 Zn–O", "bonds_made": "1 Zn–O"}, "atoms_within_3.5_Å_xyz": "H 0.00 0.00 0.00; O 0.91 -0.05 0.35; O -2.07 -0.14 -0.01; Zn -1.41 -1.96 -0.39; In 1.85 1.77 -0.09; O -0.22 -1.54 -2.05; O -0.94 -1.88 1.64; In 1.22 -1.80 1.56; In -2.05 0.00 2.09; O -1.49 0.93 -2.61; Ga -2.74 1.02 -1.24; O 1.39 2.02 -2.03; O 0.61 3.02 0.94; In 1.77 -1.90 -1.93; O 1.69 -2.95 -0.11", "H's_wavenumbers_cm⁻¹": [3549, 1087, 562], "formation_energy_eV": {"r²SCAN": -0.99, "HSE06": -0.87, "DD-PBE0": -0.52, "HISS": -0.59, "HSE06, relaxed": -0.86}, "of_which_the_images'_correction_in_r²SCAN_eV": 0.1, "to_add_for_a_free_energy_eV": {"for its H, against 0.05 bar of H₂": {"100 °C": 0.44, "250 °C": 0.56}}}, {"charge": "0", "searched_without": "any start from the hydroxyl beside trapped electrons, which with one electron may be a form too, and the lowest", "starting_structures": "2, of which 1 gave electrons to the conduction band", "hydrogen_is": "H on metal", "hydrogen": [{"nearest_O_Å": 2.432, "its_metals": "In at 1.86 Å (4 O)", "Bader_charge_e": -0.21}], "from_the_chosen_site_Å": 2.83, "film's_change": {"furthest_move": "O by 2.00 Å", "move_over_0.5_Å": "3 O and 1 Ga", "bonds_broken": "2 In–O and 1 Ga–O", "bonds_made": "2 In–O and 2 Ga–O"}, "formation_energy_eV": {"r²SCAN": 2.55, "HSE06": 2.97, "DD-PBE0": 3.02, "HISS": 3.28}}, {"charge": "−1", "searched_as": "H⁻ on metal", "starting_structures": "45, of which 10 went to another place or bonding and 10 gave electrons to the conduction band", "hydrogen_is": "H on metal", "hydrogen": [{"nearest_O_Å": 2.624, "its_metals": "In at 1.80 Å (4 O)", "Bader_charge_e": -0.44}], "from_the_chosen_site_Å": 2.85, "film's_change": {"furthest_move": "O by 2.06 Å", "move_over_0.5_Å": "3 O and 1 Ga", "bonds_broken": "2 In–O and 1 Ga–O", "bonds_made": "3 In–O and 2 Ga–O"}, "atoms_within_3.5_Å_xyz": "H 0.00 0.00 0.00; In -0.41 0.02 -1.75; Ga 0.25 -1.11 2.06; O -1.25 -1.91 1.30; In 2.60 0.32 -0.28; O 1.37 1.31 -1.84; O 2.03 -0.97 1.46; O -0.48 0.49 2.76; O -1.13 -2.00 -1.96; O 2.20 2.01 0.85; In 0.55 2.18 2.21; O -2.14 1.02 -2.25; O 2.55 -1.42 -1.48; O -3.23 0.70 0.33; Zn 1.43 3.00 -0.84; Zn -3.07 -0.94 1.26; In -0.75 -3.35 -0.33", "H's_wavenumbers_cm⁻¹": [1502, 720, 496], "highest_filled_Kohn–Sham_level_with_over_8%_on_H,_where_near_or_over_the_valence_edge_eV": {"HSE06": -2.14, "DD-PBE0": -2.98, "HISS": -2.96, "HSE06, relaxed": -2.2}, "formation_energy_eV": {"r²SCAN": 1.28, "HSE06": 1.17, "DD-PBE0": 0.8, "HISS": 0.9, "HSE06, relaxed": 1.12}, "of_which_the_images'_correction_in_r²SCAN_eV": 0.1, "to_add_for_a_free_energy_eV": {"for its H, against 0.05 bar of H₂": {"100 °C": 0.28}}}, {"charge": "−1", "searched_as": "a hydroxyl beside two trapped electrons", "starting_structures": "98, of which 56 gave electrons to the conduction band, 12 went to another place or bonding and 4 trapped their charge elsewhere in the film", "hydrogen_is": "a hydroxyl", "hydrogen": [{"nearest_O_Å": 0.981, "next_O_Å": 2.04, "between_those_O_Å": 3.0, "nearest_O's_metals": "In at 2.15 Å (5 O), In at 2.25 Å (5 O), In at 2.35 Å (4 O)", "Bader_charge_e": 0.6}], "trapped_electrons": {"of_the_highest_filled_level": "In with 4 O has 17% (and gains 0.61 e), Ga with 3 O has 15% (and gains 0.55 e)", "closest_of_those_metals": "In–Ga at 2.74 Å, against 3.39 in the perfect film"}, "from_the_chosen_site_Å": 3.06, "film's_change": {"furthest_move": "O by 2.36 Å", "move_over_0.5_Å": "6 O, 2 Zn and 1 In", "bonds_broken": "4 In–O, 1 Ga–O and 2 Zn–O", "bonds_made": "6 In–O, 3 Ga–O and 2 Zn–O"}, "atoms_within_3.5_Å_xyz": "H 0.00 0.00 0.00; O 0.97 -0.12 0.04; O -2.02 -0.12 0.25; O 0.05 1.56 1.97; In 1.63 1.88 0.48; In 1.26 -1.67 1.65; Zn -1.78 -2.02 0.34; O -1.18 0.99 -2.27; O -0.87 -1.68 2.01; In 1.63 -1.48 -1.76; Ga -2.57 1.05 -1.02; In -1.78 0.35 2.37; O 1.68 -2.75 -0.08; Ga -0.48 -0.55 -3.25; O 1.43 2.65 -1.50", "H's_wavenumbers_cm⁻¹": [3451, 1046, 829], "trapped_electrons'_Kohn–Sham_level_eV": {"r²SCAN": -1.04, "HSE06": -1.76, "DD-PBE0": -2.56, "HISS": -2.4, "HSE06, relaxed": -1.82}, "formation_energy_eV": {"r²SCAN": 0.06, "HSE06": -0.09, "DD-PBE0": -0.45, "HISS": -0.28, "HSE06, relaxed": -0.09}, "relaxed_at_+1,_in_r²SCAN_at_the_lower_cutoff": {"over_the_form_given_at_+1_eV": 0.77, "film's_furthest_atom_from_its_first_place_Å": 1.94}}], "level_(+1/−1)_from_the_conduction_edge_eV": {"r²SCAN": 0.53, "HSE06": 0.39, "DD-PBE0": 0.04, "HISS": 0.15, "HSE06, relaxed": 0.39}, "that_level_with_each_form_at_−1_eV": {"searched as H⁻ on metal": {"r²SCAN": 1.14, "HSE06": 1.02, "DD-PBE0": 0.66, "HISS": 0.74, "HSE06, relaxed": 0.99}, "searched as a hydroxyl beside two trapped electrons": {"r²SCAN": 0.53, "HSE06": 0.39, "DD-PBE0": 0.04, "HISS": 0.15, "HSE06, relaxed": 0.39}}, "stable_charge_at_the_conduction_edge,_before_any_hop": {"r²SCAN": "+1", "HSE06": "+1", "DD-PBE0": "+1", "HISS": "+1", "HSE06, relaxed": "+1"}, "those_methods_agree_on_it": true, "notes": ["At charge 0, in relaxed HSE06, the electrons lie in the conduction band, so there is no value.", "At charge 0, the program warns of gap_may_close in relaxed HSE06.", "At charge 0, relaxing in HSE06 led to another structure, with a move of 1.9 Å, so that has no value.", "In the first form at −1, the film doesn't go back once the defect is undone, but in r²SCAN stays 0.71 eV over where it began.", "In the second form at −1, the film doesn't go back once the defect is undone, but in r²SCAN stays 0.76 eV over where it began."], "note_on_the_runs": "A run of rough relaxations has up to four, with the time of all and the steps of the longest.", "run_times": ["rough r²SCAN relaxations of a search, in our DFT code, 31 runs (171 to 172 atoms): 77 to 827 s each on 8 vCPUs (AMD EPYC).", "relaxations with a learned potential, and not DFT, 2 runs (172 atoms): 4 to 7 s each on one shared H100.", "rough r²SCAN relaxations of a search, in our DFT code, 30 runs (171 to 172 atoms): 111 to 3,523 s each on 4 vCPUs (AMD EPYC, Intel Xeon).", "r²SCAN relaxation and single point, in our DFT code, 7 runs (171 to 172 atoms): 131 to 701 s each on 8 vCPUs (AMD EPYC).", "single points in HSE06, DD-PBE0, HISS, with the search for lower states, in our DFT code, 2 runs (172 atoms): 46 to 54 s each on one H100.", "HSE06 relaxation and single point, in our DFT code, 3 runs (172 atoms): 24 to 33 s each on one H100.", "r²SCAN force constants by finite differences, in our DFT code, 3 runs (172 atoms): 245 to 1,335 s each on 8 vCPUs (AMD EPYC, Intel Xeon).", "single points in HSE06, DD-PBE0, HISS, with the search for lower states, in our DFT code, 3 runs (171 to 172 atoms): 38 to 103 s each on one H200.", "HSE06 relaxation and single point, in our DFT code, 2 runs (171 to 172 atoms): 22 to 72 s each on one H200.", "the molecule H₂ in each method, in our DFT code (2 atoms): 179 s on 8 vCPUs (AMD EPYC).", "r²SCAN relaxation and single point, in our DFT code (171 atoms): 12 s on one H200.", "single points in r²SCAN, HSE06, DD-PBE0, HISS, with the search for lower states, in our DFT code (171 atoms): 121 s on one H200.", "single points in HSE06, with the search for lower states, in our DFT code (171 atoms): 41 s on one H200."]}